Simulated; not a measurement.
{"title": "A matched pair for the selective deposition of Al₂O₃: AlMe₃, with no inhibitor, on oxidised TiN and on SiO₂", "precursor": "AlMe₃ [trimethylaluminium]", "series": ["Selective deposition: AlMe₃ [trimethylaluminium], with no inhibitor, on two surfaces. The first is each member in turn, and the second is amorphous SiO₂ with 4.1 OH per nm²", "Selective deposition: each precursor, with no inhibitor, on two surfaces. The first is TiN(111), with a full layer of O in the places of the next N, and H on one O in three, and the second is amorphous SiO₂ with 4.1 OH per nm²"], "method": "Plane-wave PAW DFT, on periodic slabs. Learned potentials quenched any glass and proposed the poses and paths, and r²SCAN+rVV10 refined the lowest, so it gives the structures, bond lengths and charges. The other functionals' energies are single points on those structures, with hybrids only where the slab has a gap. A lower pose or path may exist, and only a few sorts of first reaction were searched.", "known_errors": "Such calculations failed our test of whether they predict a measured selectivity. A kinetic rule, which we fixed beforehand, turned their energies into a call of growth on one surface, on the other, or with no selectivity. It was right for 22 of 50 published cases (44%), where always saying “no selectivity” is right for 25. Of the 25 selective cases it got 6 and had 3 backwards, and it called 9 of the other 25 selective. Where all the functionals agreed it was right for 19 of 38. On 24 further cases it got 11, as does that same guess. This tests the slabs, the energies and that rule together, and says nothing of any one energy's accuracy. The simpler comparisons of rates that are given here weren't tested themselves, and neither they nor the methods' agreement should be read as a forecast of whether or where a film grows. Each surface is one small, ideal patch, which is taken to stay as it is. A rate is that of the most reactive site that was found, however scarce, so a face with few such sites can seem as reactive as one with many. Steps, grain boundaries, dirt, later reactions, the precursor's decomposition in the gas and the growth of nuclei are left out, so a ratio of first steps' rates isn't a film's selectivity. This method's transition states missed our check against measurements: r²SCAN+rVV10 put 18 of 19, mostly of small molecules on silicon and metals, lower against the gas than experiments do, and was off by 0.38 eV on average (76% of their mean size, or 3.7 decades in a rate at 250 °C), and rev-vdW-DF2 by 0.30 eV (59%). A second check judged r²SCAN+rVV10's mean errors by pass marks that we fixed beforehand. Its measurements are mostly of small molecules, and its desorptions mostly of weakly bound ones, near 200 K. The 55 free-energy barriers to desorption from metals were 22% off, mostly too high, which passes, but is no better than guessing one value for all (rev-vdW-DF2 was 30% off, mostly too low, and misses). Without Au and Ag r²SCAN+rVV10's error is 32%, which would miss. The 31 on bare oxides and graphite were 18% off, which passes (rev-vdW-DF2 was 29% off, and misses). The 20 prefactors of desorption were 1.5 decades off, mostly too high, which only just passes, but is no better than guessing one value for all. The 16 free-energy barriers to a first reaction on metals were 26% off, mostly too low, which misses (rev-vdW-DF2 was 26% off, mostly too low, and misses). The 14 free-energy barriers to a layer's decomposition on metals were 51% off, mostly too high, which misses, and is no better than guessing one value for all (rev-vdW-DF2 was 50% off, and misses). The worst was four times too high, in a perfect layer that left its fragments no free site, and 3 more layers gave no value. The 10 chances that a precursor reacts at a collision were 4.2 decades off, too high in 8, which misses, and is no better than guessing one value for all (rev-vdW-DF2 was 4.0 decades off, too high in 8, and misses). About half of those references are our estimates from the dose that saturates a face, whereas the calculation is for its best site. The 12 chances that H₂ or CH₄ reacts at a collision with a metal were 1.6 decades off, too high in 12, which passes (rev-vdW-DF2 was 1.0 decades off, too high in 10, and passes). The 43 full layers' densities were 27% off, which misses. On metals the outcome was right for 42 of 43 molecules that react on heating, and 18 of 27 that leave whole, which misses. Another 5 of its slowest cases hadn't ended. No rate was checked for a precursor of Mo, Ru or Hf, on a native oxide, or for any precursor on a layer. Our oxidised TiN ends in a closed, ordered layer, in which each O is bonded to three Ti, with no terminal OH or open Ti. In r²SCAN+rVV10 at 250 °C, eight inhibitors reacted 3 to 26 decades more slowly on it than on our amorphous TiO₂, so a real, disordered oxide on TiN may be far more reactive. The SiO₂ slab isn't in its lowest form. The values here count from the slab as it was prepared, unless they say otherwise.", "definitions": "Energies are electronic ones, in eV, with no zero-point term. A binding energy, a top and a reaction energy count from the surface and the molecule apart, and are negative where they lie lower. A reaction's top is its highest saddle, or what stands in for one, and its products may lie higher still. Its barrier is that top above the whole molecule's bound state, as it's given. No barrier was searched between that state and the gas or a path's start, so the desorption barrier is taken as the binding's size. A reaction's values are those of the site where its path was followed, and its product may lie lower at another. A table of the fastest reaction's rates takes each method's own fastest at each temperature. A star marks what is bound to the surface, and ·H a molecule or ligand that has taken up a hydrogen.", "rates": {"about": "Rates are by transition-state theory, from each named method's energies on r²SCAN+rVV10's structures, with a value for each temperature. The spread is the range of the methods' logarithms. rev-vdW-DF2 and optB88-vdW are close kin, so their agreement shows little. Gases are ideal, with their translation, rigid rotation, symmetry number and spin. Calculated vibrations are r²SCAN+rVV10's harmonic ones, of the whole molecule and of the surface's light atoms that it engages. A small imaginary one counts as real, and any under 50 cm⁻¹ is raised to that. Estimated vibrations come from a rule of ours, which turns a gas's rigid motions into soft vibrations and is fitted to calculated ones, so their prefactors are only typical ones. On 919 calculated states, most of them outside that fit, it misses the free energy's thermal part by 12% on average (about 13-fold in a rate at 280 °C), and by far more with bulky ligands, so it's shifted to match a like calculated state where there is one. Every site is taken to cover 0.2 nm², to match the calculated one, to ignore its neighbours and to trap each molecule that strikes it while it's empty. Desorption follows from that by detailed balance. “At once” marks a constant over kT/h, about 10¹³ s⁻¹, where this theory fails and no spread is given. A reaction's rate is how fast an unreacted site is converted for good, if that were its only reaction. A product can fall back until its by-product leaves, or until a further step uses it up, which is assumed to take a second. Only the time that a site spends unreacted is counted, so a rate can exceed that step's. The rate includes the wait for a molecule, so it can't exceed the collisions, and methods that all reach that limit may still differ on the barrier. Tunnelling, other conformers and a weakly bound molecule's free gliding are left out, so the spread isn't the whole error. These are single steps on an ideal face, and not rates of growth.", "celsius": [150, 250, 350], "pressures_Pa": {"precursor": 10}}, "surfaces": {"oxidised TiN": {"is": "TiN(111), with a full layer of O in the places of the next N, and H on one O in three", "note": "The full, ordered layer is an idealised ending.", "work_function_eV": {"r²SCAN+rVV10": 3.53}}, "SiO₂": {"is": "amorphous SiO₂ with 4.1 OH per nm²", "note": "This is one patch of 1.5 nm² of one glass, whose sites differ from each other and from other patches'. It has strained small rings, and hollows about 5 Å deep.", "slab's_band_edges_from_the_vacuum_eV": {"r²SCAN+rVV10": {"highest_filled": -8.15, "lowest_empty": -1.93}, "HSE06-D3(BJ)": {"highest_filled": -9.09, "lowest_empty": -1.75}}}}, "precursor_on_the_clean_surfaces": {"oxidised TiN": {"cell": "0.93 nm², 112 atoms before the gas, 3×3 k-points and 540 eV", "whole_molecule": {"held_by": "1 bond between its Al and the face's O", "shortest_distances_Å": {"its Al to the face's O": 1.91}, "bader_charge_of_the_bound_molecule_e": 0.1, "binding_energy_eV": {"r²SCAN+rVV10": -1.7, "rev-vdW-DF2": -1.46, "optB88-vdW": -1.61, "spread": "0.24 eV (14%)"}, "vibrations": "calculated", "desorption": {"log10_prefactor_per_second_at_250_C": 19.3, "log10_rate_constant_per_second": {"r²SCAN+rVV10": [0.2, 3.9, 6.3], "rev-vdW-DF2": [3.1, 6.2, 8.3], "optB88-vdW": [1.3, 4.7, 7.1], "spread": [2.9, 2.3, 2.0]}}}, "fastest_reaction_by_r²SCAN+rVV10_at_250_C": {"equation": "O–H* + AlMe₃ → O–AlMe₂* + CH₄", "sort": "exchange of its Me with the face's O–H", "lengths_at_its_top_Å": {"O–H, parting": 1.19, "Al–C, parting": 2.13, "H–C, forming": 1.41, "Al–O, forming": 1.85}, "barrier_eV": {"r²SCAN+rVV10": 0.21, "rev-vdW-DF2": 0.18, "optB88-vdW": 0.2, "spread": "0.03 eV (14%)"}, "reaction_energy_with_the_by_product_in_the_gas_eV": {"r²SCAN+rVV10": -2.04, "rev-vdW-DF2": -1.91, "optB88-vdW": -2.06, "spread": "0.15 eV (7%)"}, "the_same_with_the_product_settled_to_a_lower_form_which_the_rates_do_not_use_eV": {"r²SCAN+rVV10": -2.47, "rev-vdW-DF2": -2.3, "optB88-vdW": -2.44, "spread": "0.17 eV (7%)"}, "desorption_barrier_of_the_by_product_eV": {"r²SCAN+rVV10": 0.27, "rev-vdW-DF2": 0.18, "optB88-vdW": 0.24, "spread": "0.09 eV (33%)"}, "vibrations": "calculated", "log10_prefactor_per_second_at_250_C": 13.0}, "log10_rate_of_the_fastest_reaction_per_site_per_second": {"r²SCAN+rVV10": [4.5, 4.4, 4.4], "rev-vdW-DF2": [4.5, 4.4, 4.4], "optB88-vdW": [4.5, 4.4, 4.4], "spread": [0.0, 0.0, 0.0]}}, "SiO₂": {"cell": "1.45 nm², 101 atoms before the gas, 1×1 k-points and 540 eV", "whole_molecule": {"held_by": "1 bond between its Al and the face's O", "shortest_distances_Å": {"its Al to the face's O": 1.99}, "bader_charge_of_the_bound_molecule_e": 0.03, "binding_energy_eV": {"r²SCAN+rVV10": -1.15, "rev-vdW-DF2": -0.95, "optB88-vdW": -1.08, "HSE06-D3(BJ)": -1.1, "ωB97M-V": -1.09, "spread": "0.20 eV (17%)"}, "vibrations": "calculated", "desorption": {"log10_prefactor_per_second_at_250_C": 18.2, "log10_rate_constant_per_second": {"r²SCAN+rVV10": [5.7, 8.1, 9.7], "rev-vdW-DF2": [8.0, 10.0, 11.3], "optB88-vdW": [6.4, 8.7, 10.2], "HSE06-D3(BJ)": [6.2, 8.5, 10.0], "ωB97M-V": [6.4, 8.6, 10.2], "spread": [2.3, 1.9, 1.6]}}}, "fastest_reaction_by_r²SCAN+rVV10_at_250_C": {"equation": "O–H* + AlMe₃ → O–AlMe₂* + CH₄", "sort": "exchange of its Me with the face's O–H", "lengths_at_its_top_Å": {"O–H, parting": 1.19, "Al–C, parting": 2.09, "H–C, forming": 1.46, "Al–O, forming": 2.98}, "barrier_eV": {"r²SCAN+rVV10": 0.24, "rev-vdW-DF2": 0.16, "optB88-vdW": 0.15, "HSE06-D3(BJ)": 0.22, "ωB97M-V": 0.37, "spread": "0.22 eV (92%)"}, "reaction_energy_with_the_by_product_in_the_gas_eV": {"r²SCAN+rVV10": -2.43, "rev-vdW-DF2": -2.33, "optB88-vdW": -2.48, "HSE06-D3(BJ)": -2.44, "ωB97M-V": -2.39, "spread": "0.15 eV (6%)"}, "the_same_with_the_product_settled_to_a_lower_form_which_the_rates_do_not_use_eV": {"r²SCAN+rVV10": -2.74, "rev-vdW-DF2": -2.54, "optB88-vdW": -2.68, "HSE06-D3(BJ)": -2.66, "ωB97M-V": -2.68, "spread": "0.20 eV (7%)"}, "desorption_barrier_of_the_by_product_eV": {"r²SCAN+rVV10": 0.21, "rev-vdW-DF2": 0.2, "optB88-vdW": 0.3, "HSE06-D3(BJ)": 0.24, "ωB97M-V": 0.22, "spread": "0.10 eV (48%)"}, "vibrations": "calculated", "log10_prefactor_per_second_at_250_C": 12.9}, "log10_rate_of_the_fastest_reaction_per_site_per_second": {"r²SCAN+rVV10": [4.5, 4.4, 4.4], "rev-vdW-DF2": [4.5, 4.4, 4.4], "optB88-vdW": [4.5, 4.4, 4.4], "HSE06-D3(BJ)": [4.5, 4.4, 4.4], "ωB97M-V": [4.5, 4.4, 4.3], "spread": [0.0, 0.0, 0.1]}, "other_reactions": [{"equation": "AlMe₃ → AlC₂H₆* + CH₃*", "r²SCAN+rVV10": {"reaction_energy_eV": -2.67}}]}}, "comparison": {"about": "These are calculated steps on ideal slabs, and no forecast of whether or where a film grows, even where the methods agree. A rule that we built on such steps called 22 of 50 published cases of selective deposition rightly (44%), where always saying “no selectivity” gets 25. What follows comes from the same states as the rates above. The precursor's uptake is how often an empty site gains it for at least a second. Where the bound molecule stays that long, every collision is assumed to count, less any that a calculated saddle before that state turns back. Otherwise it's the collisions times the chance of its likeliest reaction that leaves its central atom there. It has a range where a product can fall back or carry that atom off, or where the whole molecule, if it ignored its neighbours, would fill most sites but leaves within a second, as the further step that uses that state up takes a second or no time. Where r²SCAN+rVV10 has a by-product leave within that second, its calculated exit is the further step, and gives no range.", "log10_of_the_precursor's_uptake_on_oxidised TiN_over_that_on_SiO₂": {"r²SCAN+rVV10": [0.0, 0.0, 0.0], "rev-vdW-DF2": [0.0, 0.0, 0.0], "optB88-vdW": [0.0, 0.0, 0.0], "spread": [0.0, 0.0, 0.0]}, "at_250_C": "By r²SCAN+rVV10, on oxidised TiN the precursor is taken up by reacting (O–H* + AlMe₃ → O–AlMe₂* + CH₄), at about 10^4 s⁻¹. On SiO₂ the precursor is taken up by reacting (O–H* + AlMe₃ → O–AlMe₂* + CH₄), at about 10^4 s⁻¹. Its calculated uptake is within tenfold on the two by all 3 methods. It's over 1 s⁻¹ on both by all 3 methods."}, "run_times": {"about": "Measured hours of all the calculations that this pair draws on, most of which other records share. A card is a GPU.", "programs": ["dft", "dft", "PET-MAD-S 1.6.0", "simple-dftd3 1.7"], "r²SCAN+rVV10": {"core_hours": 250.03}, "rev-vdW-DF2": {"core_hours": 22.0}, "optB88-vdW": {"core_hours": 12.86}, "HSE06-D3(BJ)": {"core_hours": 0.72, "card_hours": 0.05}, "ωB97M-V": {"core_hours": 2.27, "card_hours": 0.08}, "searches, and other runs": {"core_hours": 122.59, "card_hours": 0.04}}}